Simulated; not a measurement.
{"formula": "HfTaW14", "space_group": "Cmmm", "property": "relaxed structure and formation energy", "method": {"name": "r²SCAN", "program": "dft", "known_error": "On alloys and other crystals with few anions or none in our tests, it missed measured formation enthalpies by 0.05 eV per atom and volumes by 1.5% on average. Its competing phases and elements may have used any of our builds. Put on one zero, their energies agreed within 0.13 meV per atom in nine of ten, but about one magnetic run in fifty ended in another state."}, "notes": ["A learned potential took the relaxation's first steps, and DFT finished it. No distortion of lower symmetry was looked for, except any that an order of spins or orbitals brings, so the crystal may be unstable against one.", "The values with spin–orbit coupling rest on a further run, with no atom moved. All the others leave it out.", "The hull is built from a list of measured and predicted phases of these elements, in the same method. Most of those were relaxed by a learned potential and then loosely by DFT, which in a few left the potential's cell as it was.", "In our tests the cohesive energies of 22 transition metals missed by 0.4 eV per atom on average, and a compound carries its elements' errors in proportion.", "The states at the Fermi level are averaged over about 0.1 eV.", "A label such as W1 counts that element's sites, in the structure's order.", "The formation energy is relative to hcp Hf, bcc Ta and bcc W.", "Our list of phases has no other structure of this formula, so none was compared."], "values": {"formation_energy_eV_per_atom": -0.019, "energy_above_hull_meV_per_atom": 40, "cohesive_energy_eV_per_atom": 7.89, "band_gap_eV": 0.0, "states_at_fermi_level_per_eV_per_atom": 0.35, "unenhanced_sommerfeld_coefficient_mJ_per_K2_per_mol_of_atoms": 0.84, "density_g_per_cm3": 18.75, "volume_Å3_per_atom": 16.24, "magnetic_order": "none", "formation_energy_with_spin_orbit_eV_per_atom": -0.017, "band_gap_with_spin_orbit_eV": 0.0, "states_at_fermi_level_with_spin_orbit_per_eV_per_atom": 0.35, "dimensions_of_bonding": 3, "is_polar": false, "nearest_neighbours_Å": {"W–W": 2.71, "Hf–W": 2.76, "Ta–W": 2.76}, "neighbours": {"Hf": "12 W (4 at 2.76, 4 at 2.82 and 4 at 3.20 Å) and 2 Ta at 3.19 Å", "Ta": "12 W (4 at 2.76, 4 at 2.81 and 4 at 3.20 Å) and 2 Hf at 3.19 Å", "W1, W2 and W4": "14 W (8 at 2.71 to 2.76 and 6 at 3.15 to 3.19 Å)", "W3": "2 Hf at 2.76 Å, 2 Ta at 2.76 Å and 10 W (4 at 2.77, 2 at 3.19 and 4 at 3.24 Å)", "W5": "12 W (8 at 2.75 to 2.77 and 4 at 3.18 to 3.19 Å), 1 Hf at 3.20 Å and 1 Ta at 3.20 Å", "W6": "12 W (6 at 2.71 to 2.77 and 6 at 3.15 to 3.24 Å), 1 Ta at 2.81 Å and 1 Hf at 2.82 Å"}, "lowest_mixture_of_other_formulas": [{"formula": "W", "share_of_atoms": 0.438}, {"formula": "TaW5", "space_group": "Cmmm", "share_of_atoms": 0.375, "formation_energy_eV_per_atom": -0.076, "structure_is_from": "Alexandria"}, {"formula": "HfW2", "space_group": "Fd-3m", "share_of_atoms": 0.188, "formation_energy_eV_per_atom": -0.166, "structure_is_from": "the Materials Project"}], "energy_above_that_mixture_meV_per_atom": 40}, "structure": {"cell": {"a": 6.375, "b": 9.031, "c": 9.025}, "sites": [["Hf", "2a", 0, 0, 0], ["Ta", "2b", 0.5, 0, 0], ["W", "2c", 0.5, 0, 0.5], ["W", "2d", 0, 0, 0.5], ["W", "4e", 0.25, 0.25, 0], ["W", "4f", 0.25, 0.25, 0.5], ["W", "8n", 0, 0.2499, 0.2515], ["W", "8o", 0.2515, 0, 0.257]], "relaxed_in": "r²SCAN", "before_relaxation": {"source": "a calculated one from the Alexandria database", "space_group": "Cmmm", "cell": {"a": 6.398, "b": 9.067, "c": 9.085}, "sites": [["Hf", "2a", 0, 0, 0], ["Ta", "2b", 0.5, 0, 0], ["W", "2c", 0.5, 0, 0.5], ["W", "2d", 0, 0, 0.5], ["W", "4e", 0.25, 0.25, 0], ["W", "4f", 0.25, 0.25, 0.5], ["W", "8n", 0, 0.25, 0.2515], ["W", "8o", 0.2513, 0, 0.2565]]}}, "notes_on_the_results": {"notes": ["No lower state came from starting with parallel spins."]}, "run_times": {"relaxation_and_ground_state": ["The learned potential PET-MAD, first guess at the structure, which DFT may not use (16 atoms): 18 s on 4 vCPUs (AMD EPYC).", "r²SCAN single point, 2 runs (16 atoms): 19 s (32 k-points, spin-polarised) and 21 s (144 k-points, light settings) on 4 vCPUs (Intel Xeon).", "r²SCAN single point, 3 runs (16 atoms): from 13 s to 17 s (both of those: 144 k-points, spin-polarised, light settings) on 16 vCPUs, summing to 44 s.", "r²SCAN relaxation, 2 runs (16 atoms): 7 s (144 k-points, 6 steps) and 23 s (864 k-points, 4 steps) on 16 vCPUs (AMD EPYC).", "r²SCAN single point with band energies (16 atoms, 180 k-points, bands at 154 k-points): 20 s on 16 vCPUs (Intel Xeon).", "r²SCAN single point with density of states (16 atoms, 108 k-points, 864-point k-mesh for the density of states): 29 s on 16 vCPUs (Intel Xeon).", "r²SCAN+SOC single point with density of states (16 atoms, 108 k-points, 864-point k-mesh for the density of states): 90 s on 16 vCPUs (Intel Xeon).", "Together these used 61 vCPU-minutes."]}}